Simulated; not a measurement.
{"formula": "MgZrRuPt", "space_group": "F-43m", "property": "relaxed structure and formation energy", "method": {"name": "r²SCAN", "program": "dft", "known_error": "On alloys and other crystals with few anions or none in our tests, it missed measured formation enthalpies by 0.05 eV per atom and volumes by 1.5% on average. Its competing phases and elements may have used any of our builds. Put on one zero, their energies agreed within 0.13 meV per atom in nine of ten, but about one magnetic run in fifty ended in another state."}, "notes": ["A learned potential took the relaxation's first steps, and DFT finished it. No distortion of lower symmetry was looked for, except any that an order of spins or orbitals brings, so the crystal may be unstable against one.", "The values with spin–orbit coupling rest on a further run, with no atom moved. All the others leave it out.", "The hull is built from a list of measured and predicted phases of these elements, in the same method. Most of those were relaxed by a learned potential and then loosely by DFT, which in a few left the potential's cell as it was.", "In our tests the cohesive energies of 22 transition metals missed by 0.4 eV per atom on average, and a compound carries its elements' errors in proportion.", "The states at the Fermi level are averaged over about 0.1 eV.", "Our list of phases has no other structure of this formula, so none was compared."], "structure": {"cell": {"a": 6.41}, "sites": [["Mg", "4a", 0, 0, 0], ["Zr", "4b", 0.5, 0.5, 0.5], ["Ru", "4c", 0.25, 0.25, 0.25], ["Pt", "4d", 0.75, 0.75, 0.75]], "relaxed_in": "r²SCAN", "before_relaxation": {"source": "a calculated one from the Alexandria database", "space_group": "F-43m", "cell": {"a": 6.456}, "sites": [["Mg", "4a", 0, 0, 0], ["Zr", "4b", 0.5, 0.5, 0.5], ["Ru", "4c", 0.25, 0.25, 0.25], ["Pt", "4d", 0.75, 0.75, 0.75]]}}, "values": {"formation_energy_eV_per_atom": -0.764, "energy_above_hull_meV_per_atom": 52, "cohesive_energy_eV_per_atom": 5.61, "band_gap_eV": 0.0, "states_at_fermi_level_per_eV_per_atom": 0.13, "unenhanced_sommerfeld_coefficient_mJ_per_K2_per_mol_of_atoms": 0.32, "density_g_per_cm3": 10.38, "volume_Å3_per_atom": 16.46, "magnetic_order": "none", "formation_energy_with_spin_orbit_eV_per_atom": -0.755, "band_gap_with_spin_orbit_eV": 0.0, "states_at_fermi_level_with_spin_orbit_per_eV_per_atom": 0.13, "dimensions_of_bonding": 3, "is_polar": false, "nearest_neighbours_Å": {"Mg–Pt": 2.78, "Mg–Ru": 2.78, "Zr–Ru": 2.78}, "neighbours": {"Mg": "4 Ru at 2.78 Å, 4 Pt at 2.78 Å and 6 Zr at 3.21 Å", "Zr": "4 Ru at 2.78 Å, 4 Pt at 2.78 Å and 6 Mg at 3.21 Å", "Ru": "4 Zr at 2.78 Å, 4 Mg at 2.78 Å and 6 Pt at 3.21 Å", "Pt": "4 Mg at 2.78 Å, 4 Zr at 2.78 Å and 6 Ru at 3.21 Å"}, "lowest_mixture_of_other_formulas": [{"formula": "MgPt", "space_group": "P4/mmm", "share_of_atoms": 0.5, "formation_energy_eV_per_atom": -0.912, "structure_is_by_analogy": true}, {"formula": "ZrRu", "space_group": "Pm-3m", "share_of_atoms": 0.5, "formation_energy_eV_per_atom": -0.72, "structure_is_from": "the Materials Project"}], "energy_above_that_mixture_meV_per_atom": 52}, "notes_on_the_results": {"notes": ["The formation energy is relative to hcp Mg, ω-Zr (lower in r²SCAN than its usual form), hcp Ru and fcc Pt.", "No lower state came from starting with parallel spins.", "Its electrons could fill whole bands, but these overlap the next by at least 0.70 eV."]}, "run_times": {"relaxation_and_ground_state": ["The learned potential PET-MAD, first guess at the structure, which DFT may not use (4 atoms): 10 s on 4 vCPUs (Intel Xeon).", "r²SCAN single point, 4 runs (4 atoms): from 8 s (5×5×5 k-mesh, spin-polarised) to 12 s (8×8×8 k-mesh, spin-polarised, light settings) on 4 vCPUs (Intel Xeon), summing to 36 s.", "r²SCAN relaxation, 2 runs (4 atoms): 10 s (8×8×8 k-mesh, 4 steps) and 27 s (15×15×15 k-mesh, 2 steps) on 4 vCPUs (Intel Xeon).", "r²SCAN single point with band energies, 4 runs (4 atoms, 9×9×9 k-mesh): from 8 s (bands at 15 k-points) to 22 s (bands at 378 k-points) on 4 vCPUs (Intel Xeon), summing to 56 s.", "r²SCAN single point with density of states (4 atoms, 13×13×13 k-mesh): 16 s on 4 vCPUs (Intel Xeon).", "r²SCAN+SOC single point with density of states (4 atoms, 13×13×13 k-mesh): 20 s on 16 vCPUs (Intel Xeon).", "Together these used 16 vCPU-minutes."]}}